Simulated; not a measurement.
{"formula": "SiC", "space_group": "P6_3mc", "property": "surface energy and band edges", "of": {"face": "(1 1 -2 0)", "termination": "SiC, with SiC at 1.54 Å beneath it as cut"}, "method": {"name": "r²SCAN on a slab, with HSE06 for the band edges that are marked so", "program": "our DFT code", "known_error": "In our tests on ten faces, ionisation energies were on average 0.4 eV off in HSE06 and 0.8 in r²SCAN, and up to 1.1 and 1.7 too low (MgO), and seven faces' affinities 0.3 and 0.4 eV off on average, and up to 0.9 and 1.2; the surface energy is untested."}, "notes": ["The band edges are the crystal's own, and leave out the face's states in the gap.", "The cut breaks 14.9 Si–C (1.88 to 1.89 Å) bonds per nm², for the two new faces together.", "The slab is bare and stoichiometric. A learned potential (PET-OMat) chose its cut and starting positions, from which r²SCAN relaxed it, with its middle held. A reconstruction may have been missed.", "The remaining notes are on the crystal's structure and ground state.", "A crystal with this formula and space group has been made, but this one began from another, predicted structure, and needn't have the same arrangement of atoms.", "The gap in r²SCAN is typically 20 to 30% too narrow, by our tests."], "caution": "Some of these results are doubtful; see the notes after them.", "structure": {"cell": {"a": 3.078, "c": 10.076}, "sites": [["Si", "2a", 0, 0, 0], ["Si", "2b", "1/3", "2/3", 0.25], ["C", "2a", 0, 0, 0.1874], ["C", "2b", "1/3", "2/3", 0.4381]], "relaxed_in": "r²SCAN", "starting_structure": "a calculated one from the Alexandria database", "slab": {"atoms": 88, "thickness_A": 16.9, "surface_cell": {"a": 5.33, "b": 10.08, "gamma": 90.0}}}, "values": {"surface_energy_J_per_m2": 3.03, "ionisation_energy_eV": 6.07, "electron_affinity_eV": 3.48, "ionisation_energy_hse06_eV": 6.43, "electron_affinity_hse06_eV": 3.29, "gap_at_face_eV": 1.26, "filled_surface_states_above_valence_top_eV": 0.36, "empty_surface_states_below_conduction_bottom_eV": 0.98, "tensile_surface_stress_averaged_over_directions_N_per_m": -1.3, "outer_atoms_move_out_from_slab_middle_A": {"Si": -0.23, "C": -0.02}}, "measured": ["Measured on SiC (4H, P63mc): electron affinity 3.8 eV (approximate value).", "Measured on SiC (4H, P63mc): electron affinity 3.7 eV.", "Measured on SiC (4H, P63mc): electron affinity 3.2 eV.", "Measured on SiC (phase not stated): ionisation energy 6.5 eV (approximate value).", "Measured on SiC (cubic, F-43m): ionisation energy 7 eV (photoemission threshold).", "Measured on SiC (hexagonal, P63mc): mean surface energy 3 J/m².", "Measured on SiC (phase not stated): mean surface energy 2.8 J/m² (ceramic)."], "ground_state": {"method": "r²SCAN", "program": "our DFT code", "energy_above_hull_meV_per_atom": 0, "magnetic_order": "none"}, "notes_on_the_results": {"notes": ["Those states suggest that broken Si–C bonds are left dangling, and a face that rebonds can have a far lower energy and other band edges.", "The remaining notes are on the crystal's structure and ground state.", "Another structure of this formula is level with the crystal within the error of its estimate. The estimate rests on a stored DFT result in VASP's r²SCAN, shifted by a fit to the scale of our DFT code's r²SCAN. Only the shift depends on a structure that a learned potential relaxed."]}, "run_times": {"this_property": ["The learned potential PET-OMat, first guess at the structure, which DFT may not use (8 atoms): 12 s on 4 vCPUs (AMD EPYC).", "The learned potential PET-OMat, screening and relaxations of candidate slabs, 5 runs (at most 128 atoms): from 30 s (1 face) to 6.2 min (14 faces) on 16 vCPUs (AMD EPYC), summing to 11 min.", "Our DFT code, r²SCAN relaxation in a fixed cell, 4 runs (cell with vacuum): from 32 s (32 atoms, 12 k-points, 5 steps) to 71 s (88 atoms, 8 k-points, 4 steps) on 16 vCPUs (AMD EPYC), summing to 3.1 min.", "Our DFT code, r²SCAN single point, 14 runs: from 1 s (8 atoms, 147 k-points) to 68 s (8 atoms, 2,808 k-points) on 4 vCPUs (AMD EPYC), summing to 4.0 min.", "Our DFT code, r²SCAN single point, 12 runs: from 12 s (24 atoms, 324 k-points, cell with vacuum) to 5.8 min (96 atoms, 54 k-points, cell with vacuum) on 16 vCPUs (AMD EPYC), summing to 17 min.", "Our DFT code, r²SCAN single point with band energies, 2 runs (cell with vacuum): 69 s (48 atoms, 30 k-points, bands at 23 k-points) and 73 s (88 atoms, 8 k-points, bands at 18 k-points) on 16 vCPUs.", "Our DFT code, r²SCAN single point with band energies, 2 runs (8 atoms, bands at 1 k-point): 2 s (192 k-points) and 2 s (98 k-points) on 4 vCPUs (AMD EPYC).", "Our DFT code, HSE06 single point, 3 runs: from 10 s (8 atoms, 192 k-points) to 6.9 min (56 atoms, 6 k-points, cell with vacuum) on 16 vCPUs, summing to 10 min.", "Together these used 12 vCPU-hours.", "These runs were for 7 cuts of its faces together."]}}